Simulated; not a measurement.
{"formula": "Rb5As2I2", "space_group": "Cmce", "property": "orbital make-up of the electronic states", "method": {"name": "r²SCAN+rVV10, with Löwdin's projections of the states", "program": "our DFT code", "known_error": "In our tests on 61 crystals, our DFT code and VASP agreed within 0.05 eV on a centre and 1 point on a share nine times in ten, but another choice of orbitals often changes a share by 10 to 60% of itself, and typically moves a centre by 0.1 eV, or by 0.3 for an early metal's d and 0.7 for a metal's p."}, "notes": ["Our DFT code projects the states on free atoms' orbitals, made orthogonal by Löwdin's method, and our own script averages over energy, so counts and shares are approximate.", "A shell's centre is the mean energy of the middle 80% of its filled states, over all its element's atoms, and its marks are the means around their 10% and 90% points. Its count includes its share of the bonds, so a formally empty shell has one too.", "Energies are from the Fermi level, and states are counted down to −17 eV. A shell may have gaps between its marks, so its centre is a mean and needn't be a level. Weight in a distant band can pull a mark far out, and the centre too.", "Densities of states are of both spins, and are converged to about 5%, except beside narrow peaks and in dips. Those at the Fermi level are averaged over about 0.1 eV, so beside a steep edge they take in its tail.", "The empty d shell of Rb isn't projected on, though those of Ca, Sr and Ba are. So the other atoms' figures take in part of that weight, and can read up to about a fifth higher than they would beside one of those three.", "The rest of the states lies in shells that aren't named, such as most elements' outer s, or in no orbital, as between the atoms. Most metals' empty p shells aren't projected on, so their neighbours' counts and shares take in part of that weight.", "These states are calculated without spin–orbit coupling, which would split I 5p and Rb 4p.", "The remaining notes are on the crystal's structure and ground state.", "r²SCAN+rVV10 can give a metal moments that are too large, or that the real one lacks, and can choose the wrong order."], "caution": "The crystal's structure or ground state is in some doubt; see the notes after the results.", "structure": {"cell": {"a": 18.452, "b": 8.924, "c": 8.931}, "sites": [["Rb", "4a", 0, 0, 0], ["Rb", "16g", 0.131, 0.1776, 0.323], ["As", "8f", 0, 0.096, 0.596], ["I", "8d", 0.21, 0, 0]], "relaxed_in": "r²SCAN+rVV10", "starting_structure": "a calculated one from the Alexandria database"}, "values": {"filled_shells": {"Rb 4p": {"electrons_per_atom": 6.0, "centre_eV": -12.48, "lower_mark_eV": -12.9, "upper_mark_eV": -12.3}, "As 4s": {"electrons_per_atom": 1.8, "centre_eV": -9.82, "lower_mark_eV": -12.0, "upper_mark_eV": -8.0}, "As 4p": {"electrons_per_atom": 4.2, "centre_eV": -1.74, "lower_mark_eV": -4.0, "upper_mark_eV": -0.2}, "I 5p": {"electrons_per_atom": 5.7, "centre_eV": -3.86, "lower_mark_eV": -4.2, "upper_mark_eV": -3.5}}, "states_at_the_fermi_level_per_eV_per_atom": 0.63, "mean_states_per_eV_per_atom_in_ranges_from_the_fermi_level": {"−1.5 to 0 eV": 0.22, "−0.3 to 0 eV": 0.35, "0 to 0.3 eV": 0.33, "0 to 1.5 eV": 0.078}, "shares_at_the_fermi_level_percent": {"As 4p": 85, "I 5p": 1, "the rest": 15}, "states_at_the_fermi_level_per_eV_per_atom_of_its_element": {"As 4s": 0.001, "As 4p": 2.39, "I 5p": 0.018}}, "ground_state": {"method": "r²SCAN+rVV10", "program": "our DFT code", "energy_above_hull_meV_per_atom": 14, "magnetic_order": "ferromagnetic", "kind_of_order_is_decided_in_this_method": false}, "notes_on_the_results": {"notes": ["Within 1.5 eV of the Fermi level the density of states, per eV and atom and averaged over about 0.1 eV, is highest (0.72) at −0.35 eV. It stays above half of that from −0.53 to −0.28 eV. Unaveraged, it is under 0.002, as in a gap or a very light band, from about +0.39 to +1.39 eV.", "The remaining notes are on the crystal's structure and ground state.", "The magnetic order is undecided, since the lowest states are too close to rank with confidence."]}, "run_times": {"this_property": ["Our DFT code, r²SCAN+rVV10 single point with density of states (18 atoms, 100 k-points, 8×8×8 k-mesh for the density of states, spin-polarised): 13 min on 16 vCPUs (Intel Xeon)."]}}